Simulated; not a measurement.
{"formula": "MgCuAu4Al2", "space_group": "R-3m", "property": "electric field gradients and quadrupole couplings", "method": {"name": "r²SCAN", "program": "dft", "known_error": "These runs use's own PAW data, which differ from the ground state's."}, "notes": ["The gradients are for atoms at rest. Vzz is the tensor's principal value of largest size. A coupling is the size of eQVzz/h, for the isotope's tabulated quadrupole moment Q (Stone, IAEA, INDC(NDS)-0833, 2021). A site's number counts its element's sites in the structure's order.", "Spin–orbit coupling is left out, which can move the gradients at and beside Au. In our tests it moved some heavy elements' by next to nothing, and Bi's in Bi₂Se₃ by over half."], "caution": "Some of these results are doubtful; see the notes after them.", "values": {"sites": {"Mg": {"Vzz_1e21_V_per_m2": -0.05, "asymmetry": 0.0, "isotope": "25Mg", "quadrupole_coupling_size_MHz": 0.26, "highest_NQR_line_MHz": 0.078}, "Cu": {"Vzz_1e21_V_per_m2": -0.26, "asymmetry": 0.0, "isotope": "63Cu", "quadrupole_coupling_size_MHz": 1.37, "highest_NQR_line_MHz": 0.683}, "Au1": {"Vzz_1e21_V_per_m2": 4.49, "asymmetry": 0.0, "Vzz_axis": "along c (along its bonds to Al and Mg)", "isotope": "197Au", "quadrupole_coupling_size_MHz": 59.4, "highest_NQR_line_MHz": 29.7}, "Au2": {"Vzz_1e21_V_per_m2": -3.89, "asymmetry": 0.0, "Vzz_axis": "along c (along its bonds to Al and Cu)", "isotope": "197Au", "quadrupole_coupling_size_MHz": 51.5, "highest_NQR_line_MHz": 25.8}, "Al": {"Vzz_1e21_V_per_m2": 0.12, "asymmetry": 0.0, "isotope": "27Al", "quadrupole_coupling_size_MHz": 0.415, "highest_NQR_line_MHz": 0.124}}}, "structure": {"cell": {"a": 4.475, "c": 21.945}, "sites": [["Mg", "3a", 0, 0, 0], ["Cu", "3b", 0, 0, 0.5], ["Au", "6c", 0, 0, 0.1263], ["Au", "6c", 0, 0, 0.3774], ["Al", "6c", 0, 0, 0.2483]], "relaxed_in": "r²SCAN", "starting_structure": "a calculated one from the Alexandria database"}, "ground_state": {"method": "r²SCAN", "program": "dft", "energy_above_hull_meV_per_atom": 38, "magnetic_order": "none"}, "notes_on_the_results": {"notes": ["By Löwdin's projections in the DFT code, Au1's d orbitals hold 9.68 electrons, and dxy + dx²−y² − (dxz + dyz)/2 − dz² is 0.00, with z along the axis of Vzz; Au2's d orbitals hold 9.70 electrons, and dxy + dx²−y² − (dxz + dyz)/2 − dz² is 0.00, with z along the axis of Vzz. These counts move charge from anions to cations, so they compare only between sites with like neighbours, and to about 0.03 electron. A positive imbalance makes Vzz more positive, but uneven p orbitals, which aren't counted, often outweigh it.", "The gradient at Au1 and Au2 is less sure than the known error says. Those of linear gold(I) were 11 to 38% too small, and those of square-planar gold(III) up to 1.9 mm/s off, most of all where the measured one is near zero.", "At Mg, Cu and Al, a coarser mesh of k-points may change the gradient by up to a quarter, or by 0.04 × 10²¹ V/m² where it is small."]}, "run_times": {"this_property": ["r²SCAN single point with electric field gradients (8 atoms, 2,916 k-points): 2.0 min on 4 vCPUs (Intel Xeon).", "r²SCAN single point with electric field gradients on a coarser k-mesh as a check (8 atoms, 1,372 k-points): 46 s on 4 vCPUs (Intel Xeon).", "r²SCAN single point (8 atoms, 864 k-points): 17 s on 4 vCPUs (AMD EPYC).", "Together these used 12 vCPU-minutes."]}}